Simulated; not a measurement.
{"formula": "LaIr2B2", "space_group": "Fddd", "property": "optical response and colour of a metal", "method": {"name": "r²SCAN", "program": "dft", "known_error": "In our tests on 21 metals, its reflectance near 633 nm missed the measured one by 4 percentage points in the median, but by 19 to 28 in copper, TiN and AuAl₂, and in an earlier test by 38 in VN."}, "notes": ["The spectrum is that of independent particles, without local fields or spin–orbit coupling. The free electrons' damping isn't calculated, but taken as 0.1 eV. The transitions between bands are smeared by 0.1 eV, and their lifetimes, which would smooth peaks and dips, are left out.", "A reflectance is a flat surface's at normal incidence, and the colour is that of its mirror reflection in daylight. They and ε are means over polarisations. The film is free-standing and has that mean ε, and the sunlight is AM1.5G. The sphere is far smaller than the wavelength, and a value for a range is a mean over photon energy. The dip is the lowest clear local minimum from 390 to 750 nm, and its place is only rough.", "r²SCAN misplaces the f levels of La, so the transitions from or to them are unreliable.", "The lowest plasmon is taken as the first energy at which ε₁ rises through zero with an ε₂ under 2, or under 5 if that zero is sharp. The strongest peak of energy loss can lie far higher. Over 8 eV ε₁ often grazes zero, so the plasmon can be many eV wide, and another zero could have counted. Its energy hasn't been tested against measurement."], "values": {"unscreened_plasma_energy_of_free_electrons_eV": 3.69, "least_unscreened_plasma_energy_over_polarisations_eV": 2.93, "polarisation_of_plasmon_and_onset": "along a", "lowest_plasmon_eV": 12.6, "interband_onset_eV": null, "reflectance_percent": {"450 nm": 46, "550 nm": 39, "633 nm": 35, "650 nm": 34}, "permittivity_at_633_nm": {"ε1": 9.9, "ε2": 9.1}, "dip_in_reflectance": {"wavelength_nm": 690, "reflectance_percent": 33}, "interband_ε2": {"0.5 eV": 42, "0.75 eV": 21, "1 eV": 15, "1.25 eV": 10, "1.5 eV": 9.0, "2 eV": 9.2, "3 eV": 19, "5 eV": 9.8}, "colour_CIELAB": {"L*": 69, "a*": -1, "b*": -8, "C*": 9}, "sunlight_absorbed_by_an_opaque_piece_percent": 54, "daylight_through_a_10_nm_film_percent": 35, "width_of_hyperbolic_range_eV": 0.0, "absorption_of_a_small_sphere_in_water_um2_per_um3": {"400 to 700 nm": 9.1, "700 to 1350 nm": 9.4}, "mean_interband_ε2_from_800_to_2500_nm": 17}, "structure": {"origin_choice": 2, "cell": {"a": 6.139, "b": 9.424, "c": 10.602}, "sites": [["La", "8a", 0.125, 0.125, 0.125], ["Ir", "16g", 0.125, 0.125, 0.494], ["B", "16f", 0.125, 0.448, 0.125]], "relaxed_in": "r²SCAN", "starting_structure": "a calculated one from the Open Quantum Materials Database"}, "ground_state": {"method": "r²SCAN", "program": "dft", "energy_above_hull_meV_per_atom": 0, "magnetic_order": "none"}, "notes_on_the_results": {"notes": ["The free electrons' plasma energy is 3.69 eV (4.5 along a, 3.4 along b and 2.9 along c). The plasmon is given for light polarised along a, where the crystal conducts best. That polarisation's ε₁ first rises through zero at 1.50 eV, but with an ε₂ of 6.3 that is too damped to count as a plasmon. The lowest zero that is sharp, or has little loss, is the plasmon at 12.60 eV.", "Up to 8 eV, the mean ε₂ of the transitions between bands has a local peak of 20 at 2.9 eV. For light polarised along a, the ε₂ of the transitions between bands is already over 1 at 0.3 eV, the lowest energy that is looked at, so no onset is given. A clear window, in which it stays under 1 just above the plasmon, is looked for only where the plasmon lies under 5 eV.", "At 633 nm, by axis, ε is 7.5 + 6.2i along a, 9.1 + 8.0i along b and 13 + 13i along c. Depending on the polarisation, it reflects 29% along a, 34% along b and 42% along c, a contrast of 13 points.", "Between 0.5 and 5 eV, a small sphere of it in water absorbs with its most prominent peak at 1.40 eV, where its cross-section for each volume is 15 μm² per μm³ and ε is −2.1 + 6.6i for the polarisation that absorbs most. By 5 eV that cross-section has risen further, to 46. The sphere's plasmon needs ε₁ near −3.5 and a small ε₂.", "From 6.55 eV to 7.54 eV, ε₁ is negative for one polarisation and positive for another, and that is the widest of several such stretches. But to count as hyperbolic it has to be larger in size than ε₂ in both, and no such range is 0.05 eV wide. Within that stretch it comes nearest at 6.75 eV, where ε is 0.63 + 8.9i along a, −0.55 + 8.2i along b and 0.16 + 7.9i along c."]}, "run_times": {"this_property": ["r²SCAN single point with independent-particle optics (10 atoms, 384 k-points, 91 empty bands): 47 min on 4 vCPUs (Intel Xeon)."]}}